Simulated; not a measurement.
{"material": "amorphous Pb₃₆Zr₃₄Al₃₀ oxide", "nominal_atomic_percent": {"Al": 12.05, "O": 59.84, "Pb": 14.46, "Zr": 13.65}, "how_its_cells_were_made": "The learned potential PET-MAD-S 1.6 cooled 6 melts of about 100 atoms (starting temperature 4000 to 4400 K) at 89 to 98 K/ps, with its pressure corrected to DFT's, to 45% of their starting temperature, and then to 300 K in a few ps. VASP, in r²SCAN+rVV10 without spin, then relaxed each glass's atoms and volume at 0 K. Springs kept the hot anions from pairing. So fast a quench leaves more disorder than a real glass has, and the composition may really crystallise or unmix.", "cell": "Number 3 of 6. One cell's values scatter about the glass's.", "atoms_in_the_cell": {"Al": 12, "O": 58, "Pb": 14, "Zr": 13}, "structure": {"method": "A learned potential's quench, last relaxed in r²SCAN+rVV10 by our DFT code.", "cubic_cell_side_angstrom": 11.371, "positions_angstrom": {"Al": [[9.99, 1.38, 6.69], [11.14, 1.7, 3.66], [2.91, 1.06, 2.69], [5.11, 3.47, 3.03], [5.67, 3.49, 0.18], [3.79, 2.59, 9.09], [8.08, 7.76, 1.2], [2.38, 0.59, 10.87], [0.51, 2.45, 8.97], [1.74, 3.89, 6.88], [7.71, 4.61, 1.84], [11.35, 5.0, 4.44]], "O": [[3.61, 0.88, 9.66], [1.46, 5.08, 5.47], [1.43, 1.1, 3.62], [0.85, 1.38, 10.41], [6.49, 2.0, 0.8], [6.57, 8.15, 7.84], [3.86, 8.48, 1.67], [3.02, 7.6, 6.53], [4.26, 1.94, 3.46], [10.11, 6.02, 11.26], [2.08, 2.44, 5.94], [8.28, 4.57, 8.92], [9.13, 2.91, 6.6], [6.0, 1.77, 5.38], [4.88, 3.49, 10.04], [4.37, 4.31, 4.4], [10.76, 0.82, 5.18], [0.14, 5.94, 2.94], [9.16, 9.23, 8.53], [1.01, 8.76, 2.07], [0.06, 1.32, 7.66], [11.04, 3.38, 3.95], [3.64, 0.53, 5.76], [8.19, 11.01, 0.88], [2.16, 3.14, 8.69], [5.33, 6.61, 5.83], [10.29, 1.28, 2.14], [9.66, 8.36, 1.66], [7.72, 5.47, 6.54], [11.31, 8.34, 10.73], [0.14, 4.03, 7.62], [4.15, 9.31, 8.26], [2.08, 10.29, 11.21], [6.4, 10.97, 8.8], [8.91, 2.15, 10.44], [3.59, 10.85, 3.03], [4.65, 9.06, 4.48], [6.71, 0.06, 3.28], [9.11, 3.63, 1.36], [6.96, 8.84, 2.07], [2.87, 6.94, 3.71], [1.61, 9.86, 5.01], [7.91, 6.28, 2.11], [4.67, 4.12, 1.49], [6.86, 3.77, 3.15], [4.67, 2.03, 7.66], [7.1, 4.56, 0.14], [10.1, 5.72, 5.44], [2.15, 10.91, 7.52], [10.3, 6.4, 8.46], [2.62, 1.45, 1.03], [7.92, 7.78, 10.81], [3.52, 4.4, 6.87], [8.61, 0.39, 7.09], [5.7, 10.45, 6.37], [1.65, 6.35, 0.54], [11.09, 3.71, 10.12], [8.11, 9.1, 5.49]], "Pb": [[11.3, 10.28, 0.57], [0.49, 2.74, 0.86], [8.11, 6.8, 4.82], [7.92, 2.21, 4.5], [0.86, 5.58, 9.49], [5.97, 9.01, 9.85], [7.28, 1.76, 8.54], [5.4, 7.37, 2.86], [2.4, 5.15, 2.25], [2.88, 8.24, 11.06], [8.7, 10.08, 3.2], [1.25, 8.83, 7.03], [5.93, 10.93, 1.17], [6.27, 5.66, 8.11]], "Zr": [[1.44, 0.5, 5.85], [3.43, 5.9, 5.44], [9.66, 7.79, 9.76], [7.79, 9.92, 7.25], [9.1, 4.29, 10.69], [4.92, 8.45, 6.5], [9.56, 4.83, 7.2], [4.17, 2.65, 5.74], [4.18, 11.27, 7.82], [11.24, 7.08, 1.36], [5.13, 11.18, 4.48], [2.59, 9.0, 3.3], [8.51, 1.57, 0.9]]}}, "density": {"method": "The volume that VASP's r²SCAN+rVV10 gave after the learned potential's quench.", "known_error": "It was 4% from the measured density (root mean square) in 45 oxide glasses and dense films.", "g_per_cm3": 6.03}, "thermal_conductivity": {"method": "Calculated by the harmonic theory of Allen and Feldman, in r²SCAN+rVV10 without spin, by our plane-wave PAW DFT code. That relaxed the cell's atoms again at its volume, to 0.003 eV/Å, and found its force constants by perturbation theory, at 500 eV and Γ. They were interpolated to 4×4×4 wavevectors, with the long-ranged forces of the Born charges. A mode's diffusivity sums its couplings to the others by the heat flux, and we gave that sum's delta function a Gaussian's standard deviation of 1.1 meV, which is four spacings of the lower half of the modes. The modes have Bose–Einstein statistics, and the structure is frozen at every temperature. Anharmonicity, the long free paths of sound waves, any electrons' heat and a film's interfaces are left out.", "known_error": "It usually reads low, and it failed its check on films. For about 55 bulk oxide glasses at room temperature, it gave a median 0.8 of the measured value, and 0.65 to 1.1 for eight in ten. About a quarter of those were measured as diffusivities, which we multiplied by our own heat capacities. For 19 oxide and nitride films the median was 0.8 too, but that range was 0.5 to 1.6, and it predicted the changes between one laboratory's films no better than assuming none. In–Zn and In–Ga–Zn oxides read 0.45 to 0.75, and no oxide of Hf or Zr could be checked. Other temperatures are nearly unchecked, and the cold values can be much lower still, as Si₃N₄'s was at 100 K.", "at_300_k_w_per_m_k": 0.661, "along_x_y_and_z_at_300_k_w_per_m_k": [0.601, 0.666, 0.715], "by_temperature_w_per_m_k": {"100 K": 0.314, "150 K": 0.447, "200 K": 0.544, "250 K": 0.612, "300 K": 0.661, "400 K": 0.721, "500 K": 0.754, "600 K": 0.773}}, "dielectric_response": {"method": "Perturbation theory in r²SCAN+rVV10 by our DFT code, on a shifted 2×2×2 mesh, with the ions' part from the harmonic modes at Γ. One soft mode can dominate that part in a cell.", "known_error": "These weren't themselves checked against measurements. In 356 oxide cells both constants were a median 2% above those of a method in VASP, whose static constant erred by about 25% against measured oxides. That one was 1.6 to 1.8 times too high for five of nine films with much La or Zr, and only 0.4 to 0.6 of the four highest measured constants, those of Nb₂O₅, SrTa₂O₆, LaLuO₃ and a bismuth borate.", "electronic_dielectric_constant": 4.25, "static_dielectric_constant": 19.1, "mean_born_charges_e": {"Al": 2.86, "O": -2.39, "Pb": 2.94, "Zr": 4.87}}, "run_times": ["r²SCAN+rVV10 relaxation, perturbation theory with a field and Allen–Feldman sums in our DFT code (97 atoms): 546 s on 16 vCPUs (AMD EPYC)."]}